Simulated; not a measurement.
{"reaction": "Ru(nacnac)3 → Ru(nacnac)2 + nacnac", "what": "Loss of nacnac from tris(N,N'-dimethyl-2,4-pentanediiminato)ruthenium as a radical, in the gas", "ligands": {"nacnac": "N,N'-dimethyl-2,4-pentanediiminato"}, "about": "Each species is calculated as one uncharged molecule in vacuum, in its lowest form found, whatever its form in a real solid, liquid or vapour. Molecules are chosen to fill series, and some have never been made.", "series": ["Loss of nacnac from M(nacnac)3 as a radical, in the gas", "Loss of X from RuX3 as a radical, in the gas"], "method": {"program": "The DFT code, in Gaussian basis sets, with all electrons and scalar relativity (X2C).", "structures": "Shapes, conformers and spins were searched with the learned potential OrbMol-v2. The lowest few of each spin were then relaxed in PBE0-D3(BJ), which also gave the harmonic vibrations. That used x2c-TZVPPall on C and H, and the energies' basis on other atoms.", "energies": "Single points on those structures, each with a search for lower electronic states, in x2c-TZVPPall (quadruple zeta from K on) with added diffuse functions, and with no counterpoise correction. Open shells are unrestricted, and so is a singlet where that lowers it. Each species has the spin that is lowest in ωB97M-V, which is the main method. ωB97M(2) is a double hybrid. Its second-order term can fail badly for a partly filled d shell, above all in the first row.", "thermal_terms": "An ideal gas at 1 bar, of rigid rotors with PBE0-D3(BJ)'s unscaled harmonic vibrations. The entropy of modes under about 100 cm⁻¹ is damped by Grimme's formula. Only one conformer counts, so entropies and free energies of floppy molecules are rough. All the methods share these terms, and the spin–orbit shift.", "charges_and_bond_orders": "Intrinsic charges and spin populations come from the DFT code's own form of intrinsic atomic orbitals, and bond orders are Wiberg–Mayer indices in similar orbitals.", "spin_orbit_coupling": "Its shift is that of self-consistent two-component PBE0, in a triple-zeta basis with spin–orbit core potentials on heavy atoms. A light degenerate radical has its first-order lowering instead, and a free F, Cl or Br atom has its hydride's shift plus that lowering (an atom's from the DFT code's built-in PBE atom)."}, "check_against_measurements": "This reaction counts as unchecked, as the check had too few cases like it. On 30 measured transition metals' bond enthalpies (nearly all to F, Cl or methyl, and none of them to Zr or Hf), ωB97M-V is off by a mean of 18 kJ/mol (4.8%), and passes the marks that were set beforehand.", "check_of_the_search": "Of 139 random reactions that were searched again, with 2.5 times the effort and other random starts, 0 of 263 species and 2 of 32 saddles came out over 4 kJ/mol lower. The largest fall in a barrier was 41 kJ/mol (13%). The reaction enthalpies moved by a mean of 0.1 kJ/mol (0.04%). That leaves out 1 whose repeat hadn't ended.", "doubts": ["Some of these results are doubtful; see the notes after them."], "products_less_reactants": {"enthalpy_at_298_K_kJ_per_mol": {"ωB97M-V": 334.3, "PBE0-D3(BJ)": 303.8, "r²SCAN-D4": 304.4, "ωB97M(2)": 335.0}, "agreement": "The 4 values agree on its sign. They span 31 kJ/mol, or 9% of ωB97M-V's.", "its_parts_kJ_per_mol": {"ωB97M-V electronic energy": 351.2, "spin–orbit shift": -0.1, "PBE0-D3(BJ) zero-point energy": -22.1, "heating to 298 K": 5.4}, "PBE0-D3(BJ)_entropy_at_298_K_J_per_mol_K": 261, "ωB97M-V_Gibbs_energy_at_1_bar_kJ_per_mol": {"298 K": 257, "500 K": 205, "700 K": 154}, "D3(BJ)_dispersion's_part_of_PBE0's_value_kJ_per_mol": 67.7}, "the_broken_bond_in_PBE0-D3(BJ)": {"ligand": "nacnac", "binds": "by 2 of its 2 possible donor atoms", "distances_Å": {"Ru–N": [2.12, 2.12]}, "sum_of_those_bonds'_orders": 0.85, "ligand's_intrinsic_charge_e": -0.43, "ligand's_Bader_charge_e": -0.54, "electronic_energy_to_part_the_unrelaxed_fragments_kJ_per_mol": 469, "their_relaxation_afterwards_kJ_per_mol": {"the rest": -103, "the ligand": -46}}, "ceilings_on_the_rate": {"method": "A rough ceiling, as no path was searched: the equilibrium constant, times the rate at which the two products would rejoin if every collision of hard spheres 5 Å across did so, and at most kT/h. A barrier to rejoining, a change of spin or the need to line up makes the real rate lower, perhaps by powers of ten. It's the forward rate alone, in the high-pressure limit, so a small molecule at a reactor's pressure can be far slower, and a surface far faster. The rates aren't checked against measurements, and an error of 10 kJ/mol changes one 8-fold at 300 °C. The methods share their entropies, whose error can be tenfold too, and isn't in the spread.", "200 °C": {"log10_of_the_rate_per_s": {"ωB97M-V": -13.8, "PBE0-D3(BJ)": -10.4, "r²SCAN-D4": -10.5, "ωB97M(2)": -13.8}, "spread_across_methods_in_powers_of_ten": 3.4, "in_ωB97M-V": {"set_by": "the products' parting", "ΔH_kJ_per_mol": 334, "log10_of_the_prefactor_of_exp(−ΔH/RT)_per_s": 23.0}}, "300 °C": {"log10_of_the_rate_per_s": {"ωB97M-V": -7.4, "PBE0-D3(BJ)": -4.6, "r²SCAN-D4": -4.7, "ωB97M(2)": -7.5}, "spread_across_methods_in_powers_of_ten": 2.8, "in_ωB97M-V": {"set_by": "the products' parting", "ΔH_kJ_per_mol": 333, "log10_of_the_prefactor_of_exp(−ΔH/RT)_per_s": 22.9}}, "400 °C": {"log10_of_the_rate_per_s": {"ωB97M-V": -3.0, "PBE0-D3(BJ)": -0.6, "r²SCAN-D4": -0.7, "ωB97M(2)": -3.0}, "spread_across_methods_in_powers_of_ten": 2.4, "in_ωB97M-V": {"set_by": "the products' parting", "ΔH_kJ_per_mol": 332, "log10_of_the_prefactor_of_exp(−ΔH/RT)_per_s": 22.8}}}, "species": [{"species": "Ru(nacnac)3", "name": "tris(N,N'-dimethyl-2,4-pentanediiminato)ruthenium", "formula": "C21H39N6Ru", "spin": "doublet", "⟨S²⟩_in_ωB97M-V": 0.756, "spins_tried": ["doublet", "quartet", "sextet"], "starts_relaxed": {"by the learned potential": 46, "by DFT, until clearly higher": 4}, "in_PBE0-D3(BJ)": {"bonds_to_the_centre": [{"ligand": "nacnac", "count": 1, "binds": "by 2 of its 2 possible donor atoms", "distances_Å": {"Ru–N": [2.12, 2.12]}, "sum_of_those_bonds'_orders": 0.85, "ligand's_intrinsic_charge_e": -0.43}, {"ligand": "nacnac", "count": 2, "binds": "by 2 of its 2 possible donor atoms", "distances_Å": {"Ru–N": [2.042, 2.05]}, "sum_of_those_bonds'_orders": 1.05, "ligand's_intrinsic_charge_e": -0.28}], "angles_degrees": {"N–Ru–N": [86, 87, 89, 90, 92, 94, 176, 179]}, "centre's_charge_e": {"intrinsic": 0.99, "Bader": 1.41}, "centre's_intrinsic_spin_population": 0.76, "dipole_moment_D": 0.79, "highest_filled_level_eV": -4.34, "orbital_gap_eV": 2.79, "zero_point_energy_kJ_per_mol": 1540.3, "entropy_at_298_K_J_per_mol_K": 814, "strongest_harmonic_infrared_bands_[cm⁻¹,km/mol]": [[1529, 268], [1558, 569], [1619, 295], [2999, 283], [3082, 208]], "atoms_Å": "Ru 0.000 0.000 0.000; C -1.892 3.489 2.062; C -1.601 2.374 1.089; N -0.561 1.595 1.280; C 0.188 1.780 2.507; C -2.513 2.263 0.028; C -2.541 1.356 -1.043; C -3.692 1.540 -1.999; N -1.660 0.405 -1.255; C -1.782 -0.345 -2.489; H -2.674 4.137 1.673; H -2.228 3.097 3.025; H -1.003 4.093 2.254; H 0.937 2.577 2.419; H 0.709 0.859 2.749; H -0.455 2.026 3.354; H -3.315 2.985 0.037; H -4.414 2.246 -1.594; H -3.349 1.926 -2.963; H -4.203 0.596 -2.196; H -2.496 -1.173 -2.401; H -2.103 0.279 -3.326; H -0.815 -0.764 -2.749; C -1.392 -3.247 2.575; C -0.513 -2.236 1.891; N -1.055 -1.216 1.256; C -2.485 -1.019 1.369; C 0.867 -2.449 1.986; C 1.888 -1.531 1.709; C 3.261 -1.884 2.208; N 1.691 -0.383 1.093; C 2.779 0.577 1.127; H -0.805 -4.104 2.899; H -1.873 -2.819 3.459; H -2.189 -3.596 1.915; H -3.034 -1.644 0.653; H -2.862 -1.249 2.368; H -2.726 0.017 1.148; H 1.173 -3.361 2.480; H 4.009 -1.765 1.422; H 3.286 -2.913 2.562; H 3.561 -1.237 3.037; H 3.149 0.735 2.145; H 3.620 0.262 0.504; H 2.425 1.531 0.751; C 2.187 -3.022 -2.268; C 1.699 -1.698 -1.748; N 0.544 -1.629 -1.119; C -0.299 -2.810 -1.155; C 2.501 -0.585 -2.024; C 2.147 0.765 -1.910; C 3.052 1.753 -2.594; N 1.084 1.190 -1.257; C 0.737 2.593 -1.349; H 2.155 -3.787 -1.489; H 3.208 -2.936 -2.632; H 1.564 -3.379 -3.093; H -0.430 -3.184 -2.175; H -1.280 -2.562 -0.764; H 0.110 -3.621 -0.546; H 3.434 -0.788 -2.532; H 3.323 2.574 -1.926; H 2.566 2.196 -3.466; H 3.962 1.262 -2.934; H -0.316 2.721 -1.113; H 0.914 3.004 -2.345; H 1.310 3.195 -0.632"}}, {"species": "Ru(nacnac)2", "name": "bis(N,N'-dimethyl-2,4-pentanediiminato)ruthenium", "formula": "C14H26N4Ru", "spin": "singlet", "spins_tried": ["singlet", "triplet", "quintet"], "electronic_energies_of_other_low_spins_over_this_one_kJ_per_mol": {"triplet": {"ωB97M-V": 11.2, "PBE0-D3(BJ)": 24.0, "r²SCAN-D4": 36.2, "ωB97M(2)": 48.2}}, "starts_relaxed": {"by the learned potential": 74, "by DFT, until clearly higher": 5}, "in_PBE0-D3(BJ)": {"bonds_to_the_centre": [{"ligand": "nacnac", "count": 2, "binds": "by 2 of its 2 possible donor atoms", "distances_Å": {"Ru–N": [1.967, 1.982]}, "sum_of_those_bonds'_orders": 1.3, "ligand's_intrinsic_charge_e": -0.33}], "angles_degrees": {"N–Ru–N": [90, 106, 132, 140]}, "centre's_charge_e": {"intrinsic": 0.67, "Bader": 1.02}, "dipole_moment_D": 0.1, "highest_filled_level_eV": -4.27, "orbital_gap_eV": 3.63, "zero_point_energy_kJ_per_mol": 1021.8, "entropy_at_298_K_J_per_mol_K": 639, "strongest_harmonic_infrared_bands_[cm⁻¹,km/mol]": [[1458, 116], [1509, 130], [1599, 221], [3016, 262], [3046, 141]], "atoms_Å": "Ru 0.000 0.000 0.000; C -3.195 -2.685 1.233; C -1.815 -2.182 0.918; N -1.626 -0.885 0.664; C -2.796 -0.024 0.698; C -0.780 -3.111 0.923; C 0.553 -2.887 0.586; C 1.516 -4.025 0.761; N 0.981 -1.719 0.111; C 2.381 -1.620 -0.255; H -3.615 -2.193 2.115; H -3.885 -2.497 0.406; H -3.175 -3.756 1.420; H -2.480 0.992 0.475; H -3.274 -0.032 1.683; H -3.545 -0.317 -0.044; H -1.038 -4.117 1.224; H 1.997 -4.300 -0.181; H 2.315 -3.764 1.461; H 1.003 -4.903 1.149; H 2.574 -0.607 -0.605; H 2.640 -2.317 -1.059; H 3.048 -1.819 0.590; C 0.702 2.459 -3.522; C 0.550 2.068 -2.079; N 0.440 0.777 -1.752; C 0.463 -0.187 -2.838; C 0.548 3.090 -1.137; C 0.345 2.967 0.236; C 0.487 4.206 1.073; N 0.021 1.810 0.808; C -0.217 1.816 2.240; H 1.590 2.010 -3.973; H -0.156 2.132 -4.115; H 0.784 3.540 -3.615; H 1.400 -0.138 -3.402; H 0.366 -1.183 -2.414; H -0.362 -0.036 -3.541; H 0.727 4.089 -1.510; H -0.435 4.442 1.610; H 1.272 4.087 1.826; H 0.745 5.060 0.450; H -0.451 0.800 2.553; H -1.062 2.461 2.506; H 0.656 2.154 2.806"}}, {"species": "nacnac", "name": "the neutral radical of the N,N'-dimethyl-2,4-pentanediiminato ligand", "formula": "C7H13N2", "smiles": "C[N]C(C)=CC(C)=NC", "spin": "doublet", "⟨S²⟩_in_ωB97M-V": 0.799}], "notes_on_the_results": {"doubts": ["In ωB97M-V the triplet of Ru(nacnac)2 is only 11 kJ/mol higher, which is too little to be sure of its spin."]}, "run_times": ["search over shapes, conformers and spins, with the learned potential OrbMol-v2, 3 runs (22 to 67 atoms): 84 to 1,392 s each on 4 vCPUs (AMD EPYC).", "PBE0-D3(BJ) relaxations and vibrations, in the DFT code (67 atoms): 289 s on one H200.", "single points in four functionals, with PBE0's charges and bond orders, in the DFT code (67 atoms): 91 s on one H200.", "PBE0-D3(BJ) relaxations and vibrations, in the DFT code (45 atoms): 2,603 s on 32 vCPUs (AMD EPYC).", "single points in four functionals, with PBE0's charges and bond orders, in the DFT code, 2 runs (45 atoms): 601 to 1,274 s each on 32 vCPUs (AMD EPYC).", "PBE0-D3(BJ) relaxations and vibrations, in the DFT code (22 atoms): 94 s on 8 vCPUs (AMD EPYC).", "single points in four functionals, with PBE0's charges and bond orders, in the DFT code (22 atoms): 58 s on 8 vCPUs (AMD EPYC).", "PBE0 single points without and with spin–orbit coupling, in the DFT code (67 atoms): 740 s on 32 vCPUs (AMD EPYC).", "PBE0 single points without and with spin–orbit coupling, in the DFT code (45 atoms): 204 s on 16 vCPUs (AMD EPYC).", "PBE0 single points without and with spin–orbit coupling, in the DFT code (22 atoms): 46 s on 8 vCPUs (AMD EPYC).", "PBE0-D3(BJ) single points of the two unrelaxed fragments, in the DFT code (45 atoms): 150 s on 32 vCPUs (AMD EPYC)."]}